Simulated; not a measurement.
{"formula": "ZnInGaO4", "space_group": "R3m", "property": "pair of antisites", "of": {"defect": "Ga and Zn on each other's sites", "charge": 0}, "method": {"name": "r²SCAN supercell, relaxed in a fixed cell", "program": "dft", "known_error": "It wasn't checked against measurement; in seven tests a larger cell changed it by up to 0.34 eV, and may change it by more where the two atoms aren't neighbours or leave their sites."}, "notes": ["Two nearby atoms of unlike elements, from among Ga, In and Zn, were exchanged in a supercell of 84 atoms that repeats every 10.0 Å, and all atoms were relaxed in the fixed cell.", "Only the neutral defect was calculated, though in a crystal with a gap a charged one may cost less.", "The remaining notes are on the crystal's structure and ground state.", "The gap of an oxide of Zn, Cd, In or tetravalent Sn in r²SCAN is often half the real one."], "caution": "Some of these results are doubtful; see the notes after them.", "values": {"energy_to_exchange_two_nearby_atoms_eV": -0.17}, "structure": {"cell": {"a": 3.311, "c": 25.764}, "sites": [["Zn", "3a", 0, 0, 0], ["In", "3a", 0, 0, 0.2157], ["Ga", "3a", 0, 0, 0.4316], ["O", "3a", 0, 0, 0.0977], ["O", "3a", 0, 0, 0.3553], ["O", "3a", 0, 0, 0.5074], ["O", "3a", 0, 0, 0.9235]], "relaxed_in": "r²SCAN", "starting_structure": "a calculated one from the Materials Project"}, "ground_state": {"method": "r²SCAN", "program": "dft", "energy_above_hull_meV_per_atom": 22, "magnetic_order": "none"}, "notes_on_the_results": {"notes": ["The cheapest pair is Ga–Zn (3.17 Å), whose exchange takes −0.17 eV. Since that is below zero, the crystal is lower with some atoms exchanged than in this order.", "The mean distance to the atoms that were nearest to each site goes from 1.93 to 2.03 Å with Zn on Ga's site (5 O, which end at 1.98 to 2.16 Å) and from 1.99 to 1.89 Å with Ga on Zn's site (4 O).", "The crystal's gap in r²SCAN is 1.77 eV, and the swap leaves no level deep in it, and no free electrons or holes.", "A learned potential (PET-OMat) gave DFT its first guesses, and found no other low minimum by pushing the atoms around this pair, leaving aside any in which it goes back. Also relaxed: In–Zn (3.58 Å), 0.98 eV higher; Ga–In (3.58 Å), 1.08 eV higher."]}, "run_times": {"this_property": ["The learned potential PET-OMat, relaxations of a supercell with an antisite pair (84 atoms, 3 defect positions): 27 s on 16 vCPUs (Intel Xeon).", "r²SCAN relaxation in a fixed cell, 4 runs (84 atoms, 8 k-points): from 24 s (4 steps) to 38 s (5 steps) on 16 vCPUs (AMD EPYC), summing to 2.0 min.", "r²SCAN single point, 7 runs (84 atoms): from 33 s (8 k-points, spin-polarised) to 60 s (3×3×3 k-mesh) on 16 vCPUs (AMD EPYC), summing to 5.2 min.", "r²SCAN single point, 2 runs (7 atoms): 6 s (96 k-points) and 14 s (324 k-points) on 4 vCPUs (Intel Xeon).", "Together these used 2.1 vCPU-hours.", "Its runs, timed or not, include those on the perfect crystal."]}}